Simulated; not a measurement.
{"formula": "Sr2SeS", "space_group": "P4/nmm", "property": "electric field gradients and quadrupole couplings", "method": {"name": "r²SCAN+rVV10", "program": "dft", "known_error": "In our tests on 74 crystals, 83 quadrupole couplings of various elements lay typically 10% from the measured ones, and within 25% four times in five, though small ones can be far off."}, "notes": ["The gradients are for atoms at rest. Vzz is the tensor's principal value of largest size. A coupling is the size of eQVzz/h, for the isotope's tabulated quadrupole moment Q (Stone, IAEA, INDC(NDS)-0833, 2021). A site's number counts its element's sites in the structure's order.", "The remaining notes are on the crystal's structure and ground state.", "The gap in r²SCAN+rVV10 is typically 20 to 30% too narrow, by our tests."], "structure": {"origin_choice": 2, "cell": {"a": 4.339, "c": 12.253}, "sites": [["Sr", "2c", 0.25, 0.25, 0.1206], ["Sr", "2c", 0.25, 0.25, 0.6299], ["Se", "2c", 0.25, 0.25, 0.3735], ["S", "2c", 0.25, 0.25, 0.8769]], "relaxed_in": "r²SCAN+rVV10", "starting_structure": "a calculated one from the Open Quantum Materials Database"}, "values": {"sites": {"Sr1": {"Vzz_1e21_V_per_m2": -1.36, "asymmetry": 0.0, "isotope": "87Sr", "quadrupole_coupling_size_MHz": 10.0, "highest_NQR_line_MHz": 1.67}, "Sr2": {"Vzz_1e21_V_per_m2": 1.04, "asymmetry": 0.0, "isotope": "87Sr", "quadrupole_coupling_size_MHz": 7.7, "highest_NQR_line_MHz": 1.28}, "Se": {"Vzz_1e21_V_per_m2": 1.16, "asymmetry": 0.0}, "S": {"Vzz_1e21_V_per_m2": -0.63, "asymmetry": 0.0, "Vzz_axis": "along c (towards a neighbouring Sr)", "isotope": "33S", "quadrupole_coupling_size_MHz": 1.06, "highest_NQR_line_MHz": 0.532}}}, "ground_state": {"method": "r²SCAN+rVV10", "program": "dft", "energy_above_hull_meV_per_atom": 9, "magnetic_order": "none"}, "notes_on_the_results": {"notes": ["By Löwdin's projections, S's p orbital along the axis of Vzz holds 1.62 electrons, and the two across it 1.62 each on average. These counts move charge from anions to cations, so they compare only between sites with like neighbours, and to about 0.03 electron. In our tests an imbalance of under 0.2 electron followed the gradient poorly."]}, "run_times": {"this_property": ["r²SCAN+rVV10 single point with electric field gradients (8 atoms, 243 k-points): 11 s on 4 vCPUs (AMD EPYC).", "r²SCAN+rVV10 single point (8 atoms, 243 k-points): 10 s on 4 vCPUs (AMD EPYC).", "Together these used 84 vCPU-seconds."]}}